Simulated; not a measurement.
{"formula": "Ti6MnBi2", "space_group": "P-62m", "property": "Bader charges", "method": {"name": "r²SCAN, with Bader's analysis of the density", "program": "our DFT code", "known_error": "In our tests on over 100 crystals, our DFT code's and VASP's mean charges of an element differed by 0.01 e in the median, and by about 0.3 e at most, in perchlorates, where our DFT code's match a calculation with all the electrons."}, "notes": ["A Bader charge is not an oxidation state: in a salt it's usually smaller, and in an alloy it also counts how the atoms share the space.", "Our own script averages the atoms' charges, and gives any maximum of the density on a bond between two like atoms of a non-metal or metalloid to those atoms.", "Electrons between the atoms, as in an electride, count as an atom's unless the density has a maximum there.", "The values leave out spin–orbit coupling.", "The remaining notes are on the crystal's structure and ground state.", "A non-collinear magnetic order, of which none was calculated, may be lower.", "r²SCAN can give a metal moments that are too large, or that the real one lacks, and can choose the wrong order."], "caution": "The crystal's structure or ground state is in some doubt; see the notes after the results.", "structure": {"cell": {"a": 7.391, "c": 3.549}, "sites": [["Ti", "3f", 0.3753, 0, 0], ["Ti", "3g", 0.7661, 0, 0.5], ["Mn", "1a", 0, 0, 0], ["Bi", "2d", "1/3", "2/3", 0.5]], "relaxed_in": "r²SCAN", "starting_structure": "a calculated one from the Open Quantum Materials Database"}, "values": {"mean_charges_e": {"Ti": 0.94, "Mn": -2.31, "Bi": -1.65}, "mean_basin_volumes_Å3": {"Ti": 13.5, "Mn": 23.2, "Bi": 31.8}}, "ground_state": {"method": "r²SCAN", "program": "our DFT code", "energy_above_hull_meV_per_atom": 77, "magnetic_order": "antiferromagnetic"}, "notes_on_the_results": {"notes": ["The remaining notes are on the crystal's structure and ground state.", "In its magnetic order, a distortion shifts atoms by up to 0.01 Å, which is averaged out in the structure that is given."]}, "run_times": {"this_property": ["Our DFT code, r²SCAN single point with Bader charges (18 atoms, 264 k-points, spin-polarised): 2.0 min on 16 vCPUs (AMD EPYC)."]}}